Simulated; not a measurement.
{"material": "Hf0.5Zr0.5O2 with Ce on 6.25% of the cation sites, as a (111) film at +3% biaxial strain", "series": ["Hf0.5Zr0.5O2 with 2 X on cation sites, in a cell of 32 formula units, as a (111) film at +3% strain: the element X changes", "Hf0.5Zr0.5O2 with 2 Ce on cation sites, in a cell of 32 formula units, as a (111) film: the strain changes", "Fluorite oxides with 2 Ce on cation sites, in a cell of 32 formula units, as a (111) film at +3% strain: the host changes"], "method": "Plane-wave PAW DFT in our DFT code, with static nuclei, in a neutral periodic cell of 32 formula units, Hf15Zr15Ce2O64. Structures were searched with the learned potential PET-MAD, which also proposed the steps, and relaxed on r²SCAN+rVV10's forces at the k-point (¼, ¼, ¼). Values in r²SCAN, PBEsol and LDA are each relaxed again in that functional, on its own lattice, and HSE06's are single points on the r²SCAN+rVV10 structures. Energies, gaps and charges are taken on four k-points that include Γ, after a search for lower electronic states, which also tries spin in the main method, and in the others if the gap is narrow. A gap is between the last filled and the first empty level there, a defect's included. The smooth cutoff is centred at 570 eV, or 510 eV in HSE06. The film is a bulk cell with no surfaces, whose plane is held at this strain from the same composition's stress-free polar phase (positive is tensile). It can stretch and shear out of that plane. The polar phase's long axis is a, its polar and spacer layers alternate along b, and its polar axis is c. Space groups are those of the pure oxides. The starting state was tested for a plateau by relaxing its atoms further, towards 0.001 eV/Å, and then its cell if they moved, and any fall of over 0.5 meV per formula unit was kept. The reversed states and any minimum on a route weren't tested so. The cations are in one fixed quasi-random arrangement. Coordinations are Hoppe's effective ones, with their weighted bond lengths. The dopants' and vacancies' sites aren't searched again in the reversed state, so it can differ in energy. Uniform reversal is a climbing elastic band on which the rows of anions along c are held in step, as is the ions' net shift along a and b. The atoms are otherwise free. A barrier is its top over the starting state. That top wasn't tested for a second unstable direction, so a lower way may lie beside it. The polarisation is half the charge that a reversal moves along c, by Berry phases. Those phases, and the images' and the reversed state's energies, are at (¼, ¼, ¼). The steepest slope is the field along c at which the band's own path would run downhill throughout. Nothing is relaxed in a field, so it only estimates the intrinsic coercive field. Real films switch by nuclei and moving walls, at lower fields. The free path holds no atoms, and its barrier depends on the cell's size. It was searched with PET-MAD, on which its way between the saddles rests. The other methods have only the saddle that is highest in the main one.", "known_errors": ["The checks against measurements give mean differences, for r²SCAN+rVV10 unless another method is named. Our marks were set beforehand. A value's is in brackets, and changes between compositions or stresses have to be within 50% of their size, with 80% going the right way.", "The polarisation by the tetragonal route, against spontaneous ones inferred from Y-doped HfO2 films: 12% off on 3 values (mark 20%). This met our marks.", "That polarisation, against √3 times the remanent one of (111) HfO2 films with Ce, Y or Zr: 2.1 times as large on 5 values (mark 20%); the changes are 46% off; 2 of 2 go the right way. This missed our marks. A remanent value counts only the part of a film that is polar and switches.", "The steepest slope of a uniform reversal's energy against its polarisation, on the route where it's least, against the coercive fields along c of (111) HfO2 films with Ce, Y or Zr: 7.7 times as large on 5 values (mark 50%). This missed our marks. Films switch by nuclei and moving walls.", "Barriers have no measured values. Other dopants weren't checked, nor the effects of vacancies or strain.", "VASP's r²SCAN+rVV10 differs by 4% on 22 barriers (of 74 meV per formula unit on average).", "In undoped crystals, on 24 barriers (of 106 meV per formula unit on average), the differences from the RPA are 5% for r²SCAN+rVV10, 7% for r²SCAN, 5% for PBEsol, 9% for LDA and 12% for HSE06.", "The free path is searched twice, the second time harder, and the lower sound one is kept. ", "Our DFT code warns that the Berry phases' mesh is coarse, but 2×2×4 k-points changed 15 polarisations by 0.3% at most.", "Another quasi-random arrangement of the dopants changed 48 uniform barriers by 11% on average, and 37 meV per formula unit at most."], "doubts": ["Some of these results are doubtful; see the notes after them."], "starting_state": {"r²SCAN+rVV10": {"a_b_c_A": [5.34, 5.137, 5.141], "angles_deg": [92.1, 92.1, 91.9], "volume_per_cation_site_A3": 35.19, "by_element": {"Ce": {"coordination": 6.6, "bond_A": 2.277, "bader_charge_e": 2.42}, "Hf": {"coordination": 6.5, "bond_A": 2.145, "bader_charge_e": 2.73}, "Zr": {"coordination": 6.4, "bond_A": 2.153, "bader_charge_e": 2.69}, "O": {"coordination": 3.3, "bond_A": 2.156, "bader_charge_e": -1.35}}, "mean_anion_shifts_from_fluorite_A": {"tetragonal_along_a": 0.369, "polar_along_c": 0.24, "antipolar_along_c": 0.247}, "mean_stress_in_the_plane_GPa": 8.8}, "gap_eV": {"r²SCAN+rVV10": 2.28, "HSE06": 3.88}}, "uniform_reversal": {"by the tetragonal structure": {"motion": "The threefold oxygens go back through their fluorite sites, and the same layers end polar.", "barrier_meV_per_formula_unit": {"r²SCAN+rVV10": 19.4, "r²SCAN": 17.2, "PBEsol": 15.2, "LDA": 18.1, "HSE06": 20.6}, "HSE06_along_the_band": {"about": "The r²SCAN+rVV10 top is image 3, where the start is 0. HSE06 was run on each inner image whose r²SCAN+rVV10 energy over the start is positive and exceeds 80% of HSE06's at that top, and its highest counts as its top. Its own path wasn't relaxed.", "energy_by_image_meV_per_formula_unit": {"2": 6.9, "3": 11.4, "4": 14.7, "5": 18.6, "6": 19.8, "7": 20.6, "8": 15.7, "9": 8.1}}, "polarisation_uC_per_cm2": {"r²SCAN+rVV10": 40.6, "r²SCAN": 37.0, "PBEsol": 41.2, "LDA": 44.3}, "steepest_slope_as_a_field_there_and_back_MV_per_cm": {"r²SCAN+rVV10": [5.6, 5.3], "r²SCAN": [3.7, 6.7], "PBEsol": [4.7, 4.9], "LDA": [7.2, 5.6]}, "reversed_state's_energy_meV_per_formula_unit": {"r²SCAN+rVV10": -9.1, "r²SCAN": -9.6, "PBEsol": -8.8, "LDA": -9.7}, "r²SCAN+rVV10": {"tetragonal_minimum": "none, so the band may pass by other structures", "polarisation_normal_to_the_film_uC_per_cm2": 22.9, "anions'_mean_travel_against_the_cations_A": 0.463, "effective_charge_of_an_anion_over_that_travel_e": -1.92, "images": {"charge_switched_uC_per_cm2": [0.0, 6.5, 13.9, 33.1, 39.4, 44.1, 45.5, 49.3, 54.1, 60.6, 67.8, 74.7, 81.2], "energy_meV_per_formula_unit": [0.0, 3.8, 12.7, 19.3, 19.3, 18.6, 18.6, 18.2, 15.4, 10.0, 2.5, -5.3, -9.1], "largest_force_left_eV_per_A": 0.04}}, "top": {"r²SCAN+rVV10": {"a_b_c_A": [5.29, 5.174, 5.122], "angles_deg": [91.9, 92.9, 92.0], "volume_per_cation_site_A3": 34.96, "by_element": {"Ce": {"coordination": 7.2, "bond_A": 2.294, "bader_charge_e": 2.42}, "Hf": {"coordination": 6.3, "bond_A": 2.127, "bader_charge_e": 2.73}, "Zr": {"coordination": 6.1, "bond_A": 2.132, "bader_charge_e": 2.69}, "O": {"coordination": 3.2, "bond_A": 2.139, "bader_charge_e": -1.35}}, "mean_anion_shifts_from_fluorite_A": {"tetragonal_along_a": 0.337, "polar_along_c": 0.051, "antipolar_along_c": 0.136}, "mean_stress_in_the_plane_GPa": 3.3}, "gap_eV": {"r²SCAN+rVV10": 2.31, "HSE06": 3.83}}}, "with the layers changing roles": {"motion": "The spacer layers turn polar as the polar ones turn into spacers. Halfway is the Pbcn structure, or the tetragonal one where the antipolar shift vanishes.", "barrier_meV_per_formula_unit": {"r²SCAN+rVV10": 48.9, "r²SCAN": 26.6, "PBEsol": 50.0, "HSE06": 15.7}, "HSE06_along_the_band": {"about": "The r²SCAN+rVV10 top is image 8, where the start is 0. HSE06 was run on each inner image whose r²SCAN+rVV10 energy over the start is positive and exceeds 80% of HSE06's at that top, and its highest counts as its top. Its own path wasn't relaxed.", "energy_by_image_meV_per_formula_unit": {"2": 9.1, "3": 15.0, "4": 12.5, "5": 6.1, "6": -4.1, "7": 2.1, "8": 8.9, "9": 15.7, "10": 9.3}}, "another_way": "In r²SCAN+rVV10 this band keeps an antipolar shift halfway, as the Pbcn structure does. A second band to the same state, begun by the tetragonal structure, didn't settle on a saddle. Its highest image lies at 21.0 meV per formula unit.", "polarisation_uC_per_cm2": {"r²SCAN+rVV10": 42.1, "r²SCAN": 36.2, "PBEsol": 42.6, "LDA": 45.8}, "steepest_slope_as_a_field_there_and_back_MV_per_cm": {"r²SCAN+rVV10": [10.8, 11.0], "r²SCAN": [7.6, 8.8], "PBEsol": [11.9, 11.4]}, "reversed_state's_energy_meV_per_formula_unit": {"r²SCAN+rVV10": 0.5, "r²SCAN": -0.6, "PBEsol": 0.4, "LDA": 0.6}, "no_field": "In LDA the band takes another way, or is too irregular for one.", "antipolar_shift_near_halfway_A": {"r²SCAN+rVV10": 0.34, "r²SCAN": 0.36, "PBEsol": 0.34, "LDA": 0.04}, "r²SCAN+rVV10": {"polarisation_normal_to_the_film_uC_per_cm2": 23.7, "anions'_mean_travel_against_the_cations_A": 0.479, "effective_charge_of_an_anion_over_that_travel_e": -1.93, "images": {"charge_switched_uC_per_cm2": [0.0, 7.7, 15.4, 22.9, 29.9, 35.0, 40.7, 45.8, 50.4, 59.6, 68.3, 76.2, 84.1], "energy_meV_per_formula_unit": [0.0, 7.1, 24.0, 39.8, 47.3, 48.2, 47.1, 48.1, 49.0, 42.5, 24.4, 7.1, 0.5], "largest_force_left_eV_per_A": 0.03}}, "top": {"r²SCAN+rVV10": {"a_b_c_A": [5.518, 5.099, 5.209], "angles_deg": [91.7, 89.4, 90.2], "volume_per_cation_site_A3": 36.63, "by_element": {"Ce": {"coordination": 6.0, "bond_A": 2.253, "bader_charge_e": 2.43}, "Hf": {"coordination": 5.8, "bond_A": 2.095, "bader_charge_e": 2.74}, "Zr": {"coordination": 5.7, "bond_A": 2.106, "bader_charge_e": 2.7}, "O": {"coordination": 2.9, "bond_A": 2.107, "bader_charge_e": -1.35}}, "mean_anion_shifts_from_fluorite_A": {"tetragonal_along_a": 0.483, "polar_along_c": -0.051, "antipolar_along_c": 0.306}, "mean_stress_in_the_plane_GPa": 4.4}, "gap_eV": {"r²SCAN+rVV10": 2.43, "HSE06": 4.08}}}, "across the cation planes": {"motion": "The threefold oxygens go on through a plane of cations, by the Pbcm structure. That moves charge the opposite way to the other two routes.", "barrier_meV_per_formula_unit": {"r²SCAN+rVV10": 168.6, "r²SCAN": 181.7, "PBEsol": 169.4, "LDA": 170.0, "HSE06": 200.1}, "polarisation_uC_per_cm2": {"r²SCAN+rVV10": 76.1, "r²SCAN": 78.9, "PBEsol": 75.9, "LDA": 74.7}, "steepest_slope_as_a_field_there_and_back_MV_per_cm": {"r²SCAN+rVV10": [15.7, 16.1], "r²SCAN": [16.4, 16.7], "PBEsol": [16.1, 16.5], "LDA": [17.2, 17.7]}, "reversed_state's_energy_meV_per_formula_unit": {"r²SCAN+rVV10": -10.3, "r²SCAN": -10.6, "PBEsol": -9.9, "LDA": -10.7}, "r²SCAN+rVV10": {"polarisation_normal_to_the_film_uC_per_cm2": 42.9, "anions'_mean_travel_against_the_cations_A": 0.817, "effective_charge_of_an_anion_over_that_travel_e": -2.05, "images": {"charge_switched_uC_per_cm2": [0.0, 9.2, 21.3, 37.1, 55.0, 74.1, 96.0, 115.1, 131.1, 143.1, 152.2], "energy_meV_per_formula_unit": [0.0, 9.3, 41.7, 95.4, 147.4, 167.9, 143.4, 87.1, 31.1, -1.6, -10.3], "largest_force_left_eV_per_A": 0.04}}, "top": {"r²SCAN+rVV10": {"a_b_c_A": [5.378, 5.067, 5.09], "angles_deg": [93.5, 92.2, 92.2], "volume_per_cation_site_A3": 34.56, "by_element": {"Ce": {"coordination": 6.3, "bond_A": 2.283, "bader_charge_e": 2.4}, "Hf": {"coordination": 6.1, "bond_A": 2.131, "bader_charge_e": 2.72}, "Zr": {"coordination": 6.0, "bond_A": 2.142, "bader_charge_e": 2.67}, "O": {"coordination": 3.0, "bond_A": 2.131, "bader_charge_e": -1.34}}, "mean_anion_shifts_from_fluorite_A": {"tetragonal_along_a": 0.356, "polar_along_c": 0.633, "antipolar_along_c": 0.632}, "mean_stress_in_the_plane_GPa": 10.3}, "gap_eV": {"r²SCAN+rVV10": 2.21, "HSE06": 3.73}}}}, "easiest_uniform_route": {"r²SCAN+rVV10": "by the tetragonal structure", "r²SCAN": "by the tetragonal structure", "PBEsol": "by the tetragonal structure", "HSE06": "with the layers changing roles"}, "lowest_free_path_found": {"search": "PET-MAD relaxed 14 paths, towards 3 reversed states. The one that was kept, by its r²SCAN+rVV10 top, began as the route by the tetragonal structure, taken as a moving front. It has 2 high summits in PET-MAD, of which r²SCAN+rVV10 refined 2.", "barrier_meV_per_formula_unit": {"r²SCAN+rVV10": 8.1, "r²SCAN": 3.6, "PBEsol": 5.1, "LDA": 3.3, "HSE06": 3.6}, "r²SCAN+rVV10": {"barrier_eV_per_cell": 0.26, "barrier_over_the_lowest_uniform_one": 0.42, "rows_of_oxygen_at_the_top": {"under a fifth of the way": 1, "on their way": 4, "over four fifths of the way": 3}}, "top": {"r²SCAN+rVV10": {"a_b_c_A": [5.289, 5.163, 5.116], "angles_deg": [92.1, 93.0, 92.2], "volume_per_cation_site_A3": 34.82, "by_element": {"Ce": {"coordination": 7.2, "bond_A": 2.299, "bader_charge_e": 2.42}, "Hf": {"coordination": 6.3, "bond_A": 2.124, "bader_charge_e": 2.73}, "Zr": {"coordination": 6.3, "bond_A": 2.138, "bader_charge_e": 2.69}, "O": {"coordination": 3.2, "bond_A": 2.14, "bader_charge_e": -1.34}}, "mean_anion_shifts_from_fluorite_A": {"tetragonal_along_a": 0.335, "polar_along_c": -0.053, "antipolar_along_c": -0.027}, "mean_stress_in_the_plane_GPa": 3.1}, "gap_eV": {"r²SCAN+rVV10": 2.41, "HSE06": 3.95}}}, "changes": {"from": "Hf0.5Zr0.5O2 with Ce on 6.25% of the cation sites, as a (111) film at 0% biaxial strain", "the barrier to uniform reversal by the tetragonal structure, in meV per formula unit": {"r²SCAN+rVV10": -32.7, "r²SCAN": -34.1, "PBEsol": -32.9, "LDA": -26.9, "HSE06": -29.2, "methods_agree_on_the_sign": "yes"}, "the barrier to uniform reversal with the layers changing roles, in meV per formula unit": "Not compared, as the two cases' bands pass by different structures halfway.", "the barrier to uniform reversal across the cation planes, in meV per formula unit": {"r²SCAN+rVV10": 19.2, "r²SCAN": 20.3, "PBEsol": 16.6, "LDA": 18.1, "HSE06": 20.5, "methods_agree_on_the_sign": "yes"}, "the barrier on the lowest free path found, in meV per formula unit": {"r²SCAN+rVV10": -40.0, "r²SCAN": -45.0, "PBEsol": -39.2, "LDA": -36.0, "HSE06": -43.5, "methods_agree_on_the_sign": "yes", "note": "The two paths lead to different reversed states, by different routes, which the methods can rank differently."}, "the polarisation that reverses by the tetragonal structure, in μC/cm²": {"r²SCAN+rVV10": -10.9, "r²SCAN": -12.4, "PBEsol": -10.6, "LDA": -9.4, "methods_agree_on_the_sign": "yes"}, "the polarisation that reverses across the cation planes, in μC/cm²": {"r²SCAN+rVV10": 7.6, "r²SCAN": 8.9, "PBEsol": 7.3, "LDA": 6.2, "methods_agree_on_the_sign": "yes"}}, "r²SCAN+rVV10_structure_at_the_top_by_the_tetragonal_structure": {"cell_A": [[10.576, -0.096, -0.247], [-0.281, 10.341, -0.247], [-0.281, -0.096, 10.24]], "fractional_positions": {"Ce": "0.9933 0.0041 0.0206; 0.2504 0.4903 0.2616", "Hf": "0.0209 0.0062 0.5115; 0.9850 0.2583 0.7737; 0.0195 0.5076 0.5119; 0.0028 0.7474 0.2741; 0.2703 0.2336 0.5066; 0.2703 0.7397 0.5076; 0.4930 0.2497 0.2599; 0.4856 0.2668 0.7722; 0.5067 0.5138 0.0072; 0.5189 0.5135 0.5079; 0.4967 0.7570 0.2633; 0.7360 0.9847 0.7638; 0.7537 0.2490 0.0037; 0.7690 0.2353 0.5037; 0.7529 0.7429 0.0052", "Zr": "0.0012 0.2504 0.2793; 0.9932 0.5090 0.0192; 0.9866 0.7516 0.7694; 0.2485 0.9916 0.2621; 0.2335 0.9842 0.7696; 0.2482 0.2355 0.0004; 0.2327 0.4865 0.7695; 0.2497 0.7367 0.0075; 0.5051 0.0151 0.0044; 0.5197 0.0130 0.5102; 0.4847 0.7626 0.7720; 0.7340 0.0062 0.2546; 0.7321 0.4992 0.2610; 0.7362 0.4900 0.7599; 0.7684 0.7401 0.4991", "O": "0.1533 0.1260 0.1348; 0.1140 0.1232 0.3809; 0.1811 0.1055 0.6209; 0.1025 0.1239 0.8718; 0.0750 0.3838 0.1578; 0.1561 0.3713 0.4143; 0.0728 0.3901 0.6638; 0.1413 0.3724 0.9073; 0.1442 0.6273 0.1280; 0.1146 0.6292 0.3849; 0.1734 0.6142 0.6249; 0.0942 0.6167 0.8782; 0.0876 0.8836 0.1680; 0.1692 0.8804 0.4107; 0.0782 0.8836 0.6599; 0.1397 0.8671 0.9037; 0.3984 0.1077 0.1352; 0.3659 0.1193 0.3803; 0.4292 0.1399 0.6234; 0.3539 0.1268 0.8774; 0.3373 0.3416 0.1494; 0.4115 0.3673 0.3998; 0.3262 0.3593 0.6568; 0.3896 0.3801 0.9000; 0.4017 0.6191 0.1297; 0.3725 0.6255 0.3855; 0.4227 0.6332 0.6268; 0.3494 0.6270 0.8793; 0.3316 0.8484 0.1598; 0.4157 0.8683 0.4028; 0.3328 0.8635 0.6562; 0.3873 0.8777 0.9023; 0.6447 0.1424 0.1325; 0.6125 0.1339 0.3811; 0.6806 0.1091 0.6227; 0.6008 0.1342 0.8783; 0.5733 0.3959 0.1555; 0.6634 0.3824 0.4047; 0.5744 0.3912 0.6564; 0.6409 0.3827 0.9033; 0.6499 0.6359 0.1325; 0.6117 0.6326 0.3791; 0.6732 0.6149 0.6215; 0.5997 0.6327 0.8814; 0.5765 0.8969 0.1538; 0.6662 0.8820 0.3967; 0.5795 0.8877 0.6580; 0.6411 0.8822 0.9058; 0.8894 0.1464 0.1355; 0.8647 0.1087 0.3830; 0.9293 0.1328 0.6240; 0.8463 0.1246 0.8777; 0.8283 0.3883 0.1416; 0.9118 0.3572 0.4140; 0.8249 0.3512 0.6636; 0.8915 0.3685 0.9049; 0.9011 0.6455 0.1260; 0.8663 0.6112 0.3777; 0.9176 0.6224 0.6273; 0.8467 0.6186 0.8833; 0.8316 0.8819 0.1450; 0.9204 0.8541 0.4118; 0.8304 0.8595 0.6543; 0.8818 0.8630 0.8937"}}, "notes_on_the_results": {"doubts": ["In LDA the band with the layers changing roles settled on another way than in r²SCAN+rVV10, so its top (19.8 meV per formula unit) isn't counted as this route's barrier.", "On the free path HSE06 has only a point at the r²SCAN+rVV10 top, and is much lower there. Its own top may lie elsewhere on that path and be higher."]}, "run_times": ["tighter r²SCAN+rVV10 relaxations of the phases in our DFT code, 7 runs (96 atoms): 58 to 135 s each on 8 vCPUs (AMD EPYC, Intel Xeon).", "one route's r²SCAN+rVV10 relaxations and elastic bands in our DFT code, with starts and steps from PET-MAD, 4 runs (96 atoms): 1,029 to 1,615 s each on 8 vCPUs (AMD EPYC, Intel Xeon).", "a search for paths with PET-MAD, and its r²SCAN+rVV10 saddles in our DFT code, 2 runs (96 atoms): 830 to 2,128 s each on 16 vCPUs (Intel Xeon).", "r²SCAN+rVV10 single points in our DFT code, with a search for lower electronic states and Bader charges (96 atoms): 1,984 s on 8 vCPUs (AMD EPYC).", "the phases, bands and saddle relaxed again in r²SCAN, in our DFT code, with steps from PET-MAD (96 atoms): 2,554 s on 8 vCPUs (AMD EPYC).", "tighter r²SCAN relaxations of the phases in our DFT code (96 atoms): 375 s on 8 vCPUs (AMD EPYC).", "r²SCAN single points in our DFT code, with a search for lower electronic states (96 atoms): 1,047 s on 8 vCPUs (AMD EPYC).", "the phases, bands and saddle relaxed again in PBEsol, in our DFT code, with steps from PET-MAD (96 atoms): 3,095 s on 8 vCPUs (Intel Xeon).", "tighter PBEsol relaxations of the phases in our DFT code (96 atoms): 855 s on 8 vCPUs (Intel Xeon).", "PBEsol single points in our DFT code, with a search for lower electronic states (96 atoms): 2,400 s on 8 vCPUs (Intel Xeon).", "the phases, bands and saddle relaxed again in LDA, in our DFT code, with steps from PET-MAD (96 atoms): 3,605 s on 8 vCPUs (AMD EPYC).", "tighter LDA relaxations of the phases in our DFT code (96 atoms): 247 s on 8 vCPUs (AMD EPYC).", "LDA single points in our DFT code, with a search for lower electronic states (96 atoms): 1,467 s on 8 vCPUs (Intel Xeon).", "HSE06 single points in our DFT code, with a search for lower electronic states (96 atoms): 6,741 s on 16 vCPUs (Intel Xeon).", "r²SCAN+rVV10 single points in our DFT code, with a search for lower electronic states and Berry phases (96 atoms): 3,923 s on 8 vCPUs (Intel Xeon).", "r²SCAN single points in our DFT code, with a search for lower electronic states and Berry phases (96 atoms): 5,028 s on 8 vCPUs (Intel Xeon).", "PBEsol single points in our DFT code, with a search for lower electronic states and Berry phases (96 atoms): 1,769 s on 8 vCPUs (AMD EPYC).", "LDA single points in our DFT code, with a search for lower electronic states and Berry phases (96 atoms): 1,234 s on 8 vCPUs (AMD EPYC).", "r²SCAN+rVV10 single points in our DFT code, with a search for lower electronic states (96 atoms): 283 s on 8 vCPUs (AMD EPYC).", "HSE06 single points in our DFT code, with a search for lower electronic states, 2 runs (96 atoms): 105 to 128 s each on one H100."]}